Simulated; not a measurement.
{"formula": "Mg3Te2Se", "space_group": "Cc", "property": "point defect", "of": {"defect": "interstitial Se"}, "method": {"name": "r²SCAN+rVV10 supercell at one k-point, searched from several starting structures in PBEsol, corrected for its size, and set against HSE06's band edges", "program": "VASP 6.6.1, with our DFT code for the band edges and the permittivity, and pydefect 0.10.1 for the correction"}, "notes": ["Charges from +2 to −2 were calculated, in a supercell of 48 atoms whose images lie 11.7 Å apart. There, at one mean-value k-point, away from Γ, VASP relaxed 16 defect structures with PBEsol, and then, with r²SCAN+rVV10, the best at each charge that the defect held. A relaxation stops, often at its first step in the second functional, once it is predicted to gain under 4 meV more in the first or 8 meV in the second, and that gain is counted. One that runs out of steps may have up to 50 meV left. The size correction (after Kumagai and Oba) uses a static permittivity of 7.1.", "The remaining notes are on the crystal's structure and ground state.", "The gap in r²SCAN+rVV10 is typically 20 to 30% too narrow, by our tests.", "With spin–orbit coupling a gap in r²SCAN+rVV10 is usually too narrow, so it needn't be nearer the real one than the gap without."], "caution": "Some of these results are doubtful; see the notes after them.", "values": {"host_band_gap_eV": 3.2, "stable_charges": [2, 1, 0, -2], "transition_levels": [{"charges": "+2/+1", "above_valence_band_eV": 0.04, "below_conduction_band_eV": 3.16}, {"charges": "+1/0", "above_valence_band_eV": 0.55, "below_conduction_band_eV": 2.65}, {"charges": "0/-2", "above_valence_band_eV": 2.36, "below_conduction_band_eV": 0.84}], "formation_energy_with_fermi_level_at_valence_band_top_eV": {"+2": 1.41, "+1": 1.45, "0": 2.0, "-1": 4.47, "-2": 6.72}, "formation_energy_with_fermi_level_in_mid_gap_eV": 2.0, "growth_for_these_energies": {"favours_the_defect": "most", "chemical_potentials_from_elements_at_0_K_eV": {"Se": -0.98}, "in_equilibrium_with": ["the phases into which the crystal would decompose, in its place", "solid MgSe from the Materials Project", "solid MgTe from the Materials Project", "solid MgTe₂ from the Materials Project"]}, "opposite_growth": {"chemical_potentials_from_elements_at_0_K_eV": {"Se": -2.95}, "in_equilibrium_with": ["the phases into which the crystal would decompose, in its place", "elemental Mg", "solid MgSe from the Materials Project"], "adds_to_formation_energy_eV": 1.97}, "unpaired_electrons": {"+2": 0, "+1": 1, "0": 0, "-2": 0}, "capture_of_a_carrier": {"charge_before": -2, "captures": "hole", "zero_phonon_line_eV": 2.25, "relaxation_energy_eV": 0.59, "mean_phonon_energy_meV": 21, "huang_rhys_factor": 28.6, "classical_barrier_to_nonradiative_capture_eV": 1.18, "emission_peak_if_radiative_eV": 1.67, "emission_width_at_300_K_eV": 0.42}}, "structure": {"cell": {"a": 7.672, "b": 13.301, "c": 7.658, "beta": 109.33}, "sites": [["Mg", "4a", 0, 0.0735, 0], ["Mg", "4a", 0.0055, 0.239, 0.5225], ["Mg", "4a", 0.0302, 0.416, 0.023], ["Te", "4a", 0.3851, 0.0843, 0.1393], ["Te", "4a", 0.3874, 0.254, 0.6392], ["Se", "4a", 0.3868, 0.4202, 0.1406]], "relaxed_in": "r²SCAN+rVV10", "starting_structure": "a calculated one from the Alexandria database"}, "ground_state": {"method": "r²SCAN+rVV10", "program": "our DFT code", "energy_above_hull_meV_per_atom": 18, "magnetic_order": "none"}, "notes_on_the_results": {"notes": ["Aligned by the mean electrostatic potential, HSE06's valence-band top lies 0.29 eV below r²SCAN+rVV10's, and its conduction-band bottom 0.01 eV below r²SCAN+rVV10's, whose gap is 2.93 eV with the supercell's settings. These values leave out spin–orbit coupling, which narrows the ground state's gap by 0.19 eV. Unless it is said below, a deep level stays put while those edges move, so its depth changes by that edge's shift.", "The level (0/−2) takes more than one electron at once (negative U), and there the charge −1 lies 0.11 eV higher.", "At a charge of −2, it has 4 Mg at 2.49 Å. At a charge of 0, it has 3 Mg at 2.54 to 2.71 Å and 1 Te at 2.62 Å, and one Te atom has moved 1.5 Å away from it. At a charge of +1, with one unpaired electron and 57% of the atoms' spin on one Te, it has 1 Te at 2.59 Å and 3 Mg at 2.61 to 2.67 Å, and one Te atom has moved 1.7 Å away from it. At a charge of +2, it has 1 Mg at 2.54 Å and 2 Te at 2.63 Å, and one Mg atom has moved 1.0 Å away from it.", "These energies put the crystal 18 meV per atom above its competing phases of other formulas, which is within the functional's error, so it is taken as level with them, which narrows the chemical potentials' range or fixes them. From its element at 0 K, whatever else that would form, it costs 0.98 eV less.", "At a charge of −2 the defect can capture a hole from the valence-band top, which frees 2.25 eV. The atoms then move, by 6.4 amu^½ Å in mass-weighted distance, and give 0.59 eV to phonons, so the emission peaks at 1.67 eV. Of that relaxation, 0.12 eV is the correction for the cell's size, mostly for the ions' polarisation beyond it. The motion and its forces are only those within the cell. By the forces that set off that motion, the phonons' mean energy is 21 meV, and so the Huang–Rhys factor is 29. That makes the band 0.26 eV wide at half its height in the cold, and 0.42 eV at 300 K. The two states' parabolas cross 1.2 eV up, which is the classical barrier to capture without light. Any error in HSE06's gap passes into these energies. This capture is at the level (−1/−2), 2.25 eV above the valence-band top and 0.95 eV below the conduction-band bottom. That isn't among the levels above, since the state at a charge of −1 misses being stable by 0.11 eV where it comes nearest. In that state, with one unpaired electron and 72% of the atoms' spin on one Se and one Te, it has 4 Mg at 2.58 Å and 1 Te at 3.12 Å. Stiff modes rule the phonons' mean energy, so the Huang–Rhys factor is a lower bound. In our tests in GaN, this method's emission peaks were 0.15 to 0.9 eV too low.", "That near the valence-band top, and at so high a charge, (+2/+1) may not lie in the gap at all, given the error of the correction for the cell's size.", "The level (+2/+1) lies inside r²SCAN's own valence band, and would leave the gap if it moved with that edge to HSE06's. Each charge's spin was chosen at a k-point that splits degenerate levels, and in PBEsol unless another came close there, so a higher one may be the true one. Only its likeliest places were calculated, so a lower one may have been missed. Only the nearest neighbours are listed, so longer bonds may be left out. HSE06 often makes so wide a gap too narrow, by a few tenths of an eV or, in the widest, by over 2 eV, so levels may lie further from one edge or both than is given, and one just inside the true gap may be missed. The edges' error also passes into the formation energies of charged states, and of those with a shallow or localised carrier."], "on_the_method": {"known_error": "This sort of defect wasn't checked systematically, but donors' levels deeper than 0.1 eV were 0.4 eV from measured ones on average, and anion vacancies' 0.6 eV; formation energies were 0.5 eV off for Schottky and Frenkel pairs, nearly all in halides, and a like calculation of neutral oxygen vacancies was 0.8 eV off."}}, "run_times": {"this_property": ["Our DFT code, r²SCAN single point, 2 runs (12 atoms): 9 s (3×3×3 k-mesh) and 24 s (5×5×5 k-mesh) on 4 vCPUs (AMD EPYC).", "Our DFT code, r²SCAN single point with band energies (12 atoms, 3×3×3 k-mesh, bands at 72 k-points): 13 s on 16 vCPUs (AMD EPYC).", "Our DFT code, r²SCAN single point with band energies (12 atoms, 3×3×3 k-mesh, bands at 13 k-points): 17 s on 4 vCPUs (AMD EPYC).", "Our DFT code, HSE06 single point with band energies (12 atoms, 20 k-points, bands at 2 k-points): 1.7 min on 16 vCPUs (AMD EPYC).", "Our DFT code, r²SCAN single point with band energies (12 atoms, 4×4×4 k-mesh, bands at 4 k-points): 24 s on 4 vCPUs (AMD EPYC).", "Our DFT code, r²SCAN DFPT Γ-point phonons, permittivity and Born charges with their ground state (12 atoms, 3×3×3 k-mesh, further k-points of its own for the field's response): 80 s on 16 vCPUs (AMD EPYC).", "pydefect, finite-size charge corrections, 17 runs: 2 to 3 s each on 4 vCPUs (AMD EPYC), summing to 41 s.", "Its runs, timed or not, include those on the perfect crystal, and any on an element, but not those behind its hull of competing phases."]}}